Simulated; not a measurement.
{"formula": "Bi3GeS6", "space_group": "Cmc2_1", "property": "surface energy and work function", "of": {"face": "(1 1 0)", "termination": "S, with Bi at 0.23 Å and S at 0.53 Å beneath it as cut"}, "method": {"name": "r²SCAN+rVV10 on a slab", "program": "dft"}, "notes": ["The cut breaks 10.3 Bi–S (2.78 to 2.83 Å) bonds per nm², for the two new faces together.", "The slab is bare and stoichiometric. A learned potential (PET-OMat) chose its cut and starting positions, from which r²SCAN+rVV10 relaxed it.", "The values leave out spin–orbit coupling."], "caution": "Some of these results are doubtful; see the notes after them.", "structure": {"cell": {"a": 11.039, "b": 13.769, "c": 6.585}, "sites": [["Bi", "4a", 0, 0.0979, 0], ["Bi", "8b", 0.1899, 0.4015, 0.0933], ["Ge", "4a", 0, 0.3005, 0.626], ["S", "4a", 0, 0.279, 0.2929], ["S", "4a", 0, 0.4538, 0.7447], ["S", "8b", 0.1603, 0.0275, 0.3008], ["S", "8b", 0.1632, 0.2348, 0.7847]], "relaxed_in": "r²SCAN+rVV10", "starting_structure": "a calculated one from the Alexandria database", "slab": {"atoms": 40, "thickness_A": 17.2, "surface_cell": {"a": 6.58, "b": 8.82, "gamma": 90.0}}}, "values": {"surface_energy_J_per_m2": null, "work_function_eV": null}, "ground_state": {"method": "r²SCAN+rVV10", "program": "dft", "energy_above_hull_meV_per_atom": 100, "magnetic_order": "none"}, "notes_on_the_results": {"notes": ["More than 3.5 Å below the face, neighbouring atoms move 1.1 Å against each other as the slab relaxes, so it may no longer be a piece of this crystal. So its figures are unreliable, and none is given as a value.", "The remaining notes are on the crystal's structure and ground state.", "Spin–orbit coupling takes the ground state's density of states at the Fermi level from 0.42 to 0.27 per eV per atom."], "on_the_method": {"known_error": "None applies, since it gives no value."}}, "run_times": {"this_property": ["The learned potential PET-OMat, first guess at the structure, which DFT may not use (20 atoms): 10 s on 4 vCPUs (Intel Xeon).", "The learned potential PET-OMat, screening and relaxations of candidate slabs, 3 runs (at most 112 atoms): from 69 s (1 face) to 5.2 min (13 faces) on 16 vCPUs, summing to 9.8 min.", "r²SCAN+rVV10 relaxation in a fixed cell (60 atoms, 18 k-points, cell with vacuum, 13 steps): 3.6 min on 16 vCPUs (Intel Xeon 6975P-C).", "r²SCAN+rVV10 single point (60 atoms, 36 k-points, cell with vacuum): 2.5 min on 16 vCPUs (AMD EPYC).", "r²SCAN+rVV10 single point (20 atoms, 576 k-points): 2.5 min on 4 vCPUs (AMD EPYC 9R45).", "r²SCAN+rVV10 relaxation in a fixed cell, 4 runs (40 atoms, cell with vacuum): from 96 s (24 k-points, 9 steps) to 2.7 min (30 k-points, 17 steps) on 16 vCPUs (AMD EPYC), summing to 8.5 min.", "r²SCAN+rVV10 single point, 6 runs: from 37 s (20 atoms, 450 k-points) to 62 s (40 atoms, 45 k-points, cell with vacuum) on 16 vCPUs (AMD EPYC), summing to 5.5 min.", "r²SCAN+rVV10 single point with band energies, 2 runs (40 atoms, cell with vacuum): 70 s (45 k-points, bands at 14 k-points) and 85 s (63 k-points, bands at 16 k-points) on 16 vCPUs (AMD EPYC).", "Together these used 8.9 vCPU-hours.", "These runs were for 5 cuts of its faces together."]}}